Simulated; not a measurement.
{"subject": "Diffusion of Ca along the Σ7 (21-30)[0001] symmetric tilt boundary of Ru (hcp)", "series": ["Solutes and the host's own atoms diffusing along the Σ7 (21-30)[0001] symmetric tilt boundary of Ru (hcp), in which the moving element changes", "Diffusion of Ca along grain boundaries of Ru (hcp), in which the boundary changes", "Diffusion of Ca along the Σ7 (21-30)[0001] symmetric tilt boundary of metals, in which the host changes"], "method": "Plane-wave PAW r²SCAN, at a cutoff of 450 eV, with no spin–orbit coupling, zero-point energy, tunnelling or entropy. The periodic cell has 108 sites and one defect, 8.3 Å from its images. Its size is fixed, as are the atoms at its second boundary, 12.2 Å away. The perfect crystal's cell has 96 sites, and meshes that are about as dense. A learned potential proposed the defect's forms and the hops between them, some of several atoms at once, within about 4.5 Å of the boundary. An optimiser of ours then relaxed on r²SCAN's forces the forms that might be lowest, and the forms and saddles of the lowest routes, aiming at 0.03 eV/Å, on 6 k-points and with a Gaussian smearing of 0.25 eV. Those runs had no spin. It passed by those of the host's hops that the potential, corrected by the case's DFT results, put about 0.3 eV or more under their route's top. Hops in which atoms pass from site to site in a ring round the cell were left out. Each relaxed hop was traced from end to end, in steps that move no atom by more than about 1 Å, so a short one may have no points but its ends and its top. No frequencies were calculated. Each energy is a single point on 39 k-points, with a search for lower electronic states, extrapolated from a smearing of 0.15 eV. There the program solves a few k-points and interpolates to the rest, and the search's trials take a coarser mesh. The other methods are such single points on r²SCAN's deciding structures, on 39 k-points, scaled to their own volume of Ru: PBEsol (360 eV, lengths × 0.9954) and RPBE (360 eV, lengths × 1.0116). Lengths, charges and moments are r²SCAN's. A route is a chain of hops that carries Ca on without end, at least partly along the named direction, and its migration barrier is its highest point over that defect's lowest form. A guest and its vacancy or extra atom travel together, within about half the cell's width, so routes on which they part are left out. Each activation energy counts from the lowest state in its own cell, so where the boundary binds the mover it can have a higher one than the crystal and still carry more. An activation energy adds the cost of forming that defect from the lowest state of Ca in the same cell, with the host's atoms taken from or given to the perfect crystal.", "known_errors": "In random cases without a gap, a second search, twice as hard and on another potential, changed the easiest direction's value by 0.03 eV on average (2% of the mean value), and by over 0.1 eV in 4 of 32, and the other direction's by 0.02 eV on average (1% of the mean value), and by over 0.1 eV in 3 of 32. In tests, mostly of metals' grain boundaries, a new search in a cell of about twice the area changed the easiest direction's value by 0.15 eV on average (8% of the mean value), and by over 0.1 eV in 7 of 12, and the other direction's by 0.13 eV on average (6% of the mean value), and by over 0.1 eV in 3 of 11. One ordered boundary or interface at 0 K isn't a real one, which is more disordered and has many routes.", "lab_check": "This sort missed its lab check, of activation energies in metals. Differences between guests in one metal were off by 0.41 eV, or 148% of their measured size. Differences between metals' self-diffusion were off by 0.50 eV, or 54% of their measured size. Most guests' measurements are of the triple product, which includes segregation, and were compared with the route's top over the guest in the perfect crystal. The median of three of our higher-energy boundaries stood for a polycrystal. Each was taken in its easiest direction, though a real polycrystal needs the harder ones too.", "clean_boundary": {"method": "r²SCAN", "crystal": "hcp", "sigma": 7, "disorientation_deg": 21.79, "energy_J_m2": 1.841, "excess_volume_A": 0.29, "work_of_separation_J_m2": 5.22, "roomiest_hole_radius_A": 2.02, "roomiest_hole_radius_in_the_bulk_A": 1.89, "repeat_in_coincidence_cells": 1, "found_by": "A search of 1,330 trials on interatomic potentials, ranked by the learned PET-MAD, varied the grains' slide, the boundary's number of atoms and its repeat, at the crystal's composition. r²SCAN relaxed the lowest candidates, and this is the lowest of those that ended soundly, or the simplest that ties with it."}, "doubts": ["Some of these results are doubtful; see the notes after them."], "in_the_perfect_crystal": [{"defect": "Ca on a site", "searched": {"PET-MAD": {"starts": 5, "forms": 1}, "r²SCAN": {"forms": 1}}, "forms": [{"form": "A", "Ca": {"neighbours_A": {"Ru": [2.74, 2.74, 2.74, 2.74, 2.74, 2.74, 2.78, 2.78, 2.78, 2.78, 2.79, 2.79]}, "next_atom_beyond_those_A": 3.76, "Voronoi_volume_A3": 14.9, "from_the_nearest_Ru_site_A": 0.0, "Bader_charge_e": 1.14}, "over_the_lowest_form_eV": {"r²SCAN": 0.0}}], "lowest_form_over_the_lowest_state_of_Ca_here_eV": {"r²SCAN": 0.0, "PBEsol": 0.0, "RPBE": 0.0}}, {"defect": "Ca in place of Ru, with one Ru vacancy", "searched": {"PET-MAD": {"starts": 40, "forms": 9, "paths": 35}, "r²SCAN": {"forms": 4, "paths": 3, "further_tops_looked_at": 1}}, "forms": [{"form": "A", "Ca": {"neighbours_A": {"Ru": [2.62, 2.62, 2.63, 2.63, 2.82, 2.82, 2.91, 3.03, 3.03, 3.09, 3.09]}, "next_atom_beyond_those_A": 3.41, "Voronoi_volume_A3": 17.4, "from_the_nearest_Ru_site_A": 0.53, "Bader_charge_e": 1.17}, "emptiest_Ru_site_before_it_was_emptied": {"neighbours_A": {"Ru": [2.64, 2.64, 2.64, 2.64, 2.64, 2.64, 2.7, 2.7, 2.7, 2.7, 2.7, 2.7]}, "next_atom_beyond_those_A": 3.78, "Voronoi_volume_A3": 13.5}, "nearest_atom_to_that_site_now_A": 2.11, "Ca_to_that_A": 2.11, "over_the_lowest_form_eV": {"r²SCAN": 0.0}}, {"form": "B", "Ca": {"neighbours_A": {"Ru": [2.63, 2.63, 2.66, 2.67, 2.76, 2.76, 2.94, 2.94, 2.97, 2.99, 3.18]}, "next_atom_beyond_those_A": 3.42, "Voronoi_volume_A3": 17.1, "from_the_nearest_Ru_site_A": 0.45, "Bader_charge_e": 1.17}, "emptiest_Ru_site_before_it_was_emptied": {"neighbours_A": {"Ru": [2.64, 2.64, 2.64, 2.64, 2.64, 2.64, 2.7, 2.7, 2.7, 2.7, 2.7, 2.7]}, "next_atom_beyond_those_A": 3.78, "Voronoi_volume_A3": 13.5}, "nearest_atom_to_that_site_now_A": 2.25, "Ca_to_that_A": 2.25, "over_the_lowest_form_eV": {"r²SCAN": 0.14}}, {"form": "C", "Ca": {"neighbours_A": {"Ru": [2.74, 2.74, 2.74, 2.74, 2.74, 2.75, 2.78, 2.78, 2.79, 2.79, 2.79, 2.79]}, "next_atom_beyond_those_A": 3.75, "Voronoi_volume_A3": 14.9, "from_the_nearest_Ru_site_A": 0.01, "Bader_charge_e": 1.14}, "emptiest_Ru_site_before_it_was_emptied": {"neighbours_A": {"Ru": [2.64, 2.64, 2.64, 2.64, 2.64, 2.64, 2.7, 2.7, 2.7, 2.7, 2.7, 2.7]}, "next_atom_beyond_those_A": 3.78, "Voronoi_volume_A3": 13.5}, "nearest_atom_to_that_site_now_A": 2.61, "Ca_to_that_A": 4.67, "over_the_lowest_form_eV": {"r²SCAN": 0.77}}], "lowest_form_over_the_lowest_state_of_Ca_here_eV": {"r²SCAN": 1.99, "PBEsol": 2.18, "RPBE": 1.84}, "main_hops": [{"hop": 1, "between_forms": ["B", "B"], "atoms_that_move_A": [["Ca", 1.8]], "Ca_at_the_top": {"neighbours_A": {"Ru": [2.5, 2.52, 2.53, 2.59, 2.96, 2.97, 2.97, 2.97]}, "next_atom_beyond_those_A": 3.5, "Voronoi_volume_A3": 18.1, "Bader_charge_e": 1.16}, "top_over_its_two_ends_eV": {"r²SCAN": [0.23, 0.23]}, "top_over_the_lowest_form_eV": {"r²SCAN": 0.37}}, {"hop": 2, "between_forms": ["B", "one that isn't listed"], "atoms_that_move_A": [["Ru", 2.57]], "Ru_at_the_top": {"neighbours_A": {"Ru": [2.39, 2.44, 2.44, 2.55, 2.78, 2.78, 2.85, 2.85]}, "next_atom_beyond_those_A": 3.26, "Voronoi_volume_A3": 16.6, "Bader_charge_e": 0.0}, "top_over_the_lowest_form_eV": {"r²SCAN": 2.34}}, {"hop": 3, "between_forms": ["B", "C"], "atoms_that_move_A": [["Ru", 2.59]], "Ru_at_the_top": {"neighbours_A": {"Ru": [2.39, 2.44, 2.44, 2.57]}, "next_atom_beyond_those_A": 2.83, "Voronoi_volume_A3": 16.8, "Bader_charge_e": 0.01}, "top_over_its_two_ends_eV": {"r²SCAN": [2.2, 1.57]}, "top_over_the_lowest_form_eV": {"r²SCAN": 2.34}}], "lowest_route_in_any_direction": {"hops_in_a_repeat": 6, "repeat_A": 2.7, "highest_hop": 3, "migration_barrier_eV": {"r²SCAN": 2.34, "PBEsol": 2.44, "RPBE": 2.18}}}, {"defect": "Ca as an interstitial, or on a site beside an interstitial Ru atom", "not_calculated": "The learned potential put this defect's forms, and any routes that it found, over 1 eV above another's."}], "at_the_boundary": [{"defect": "Ca on a site", "searched": {"PET-MAD": {"starts": 35, "forms": 18}, "r²SCAN": {"forms": 1}}, "forms": [{"form": "A", "Ca": {"height_A": 0.64, "neighbours_A": {"Ru": [2.79, 2.82, 2.82, 2.94, 2.94, 2.95, 2.95, 3.02, 3.02, 3.04, 3.04, 3.3, 3.37, 3.39, 3.44, 3.45, 3.48]}, "next_atom_beyond_those_A": 4.28, "Voronoi_volume_A3": 18.3, "from_the_nearest_Ru_site_A": 0.39, "Bader_charge_e": 1.26}, "over_the_lowest_form_eV": {"r²SCAN": 0.0}}], "lowest_form_over_the_lowest_state_of_Ca_here_eV": {"r²SCAN": 0.0, "PBEsol": 0.0, "RPBE": 0.0}}, {"defect": "Ca in place of Ru, with one Ru vacancy", "searched": {"PET-MAD": {"starts": 292, "forms": 242, "paths": 755}, "r²SCAN": {"forms": 23, "paths": 22, "further_tops_looked_at": 33}}, "forms": [{"form": "A", "Ca": {"height_A": 0.7, "neighbours_A": {"Ru": [2.82, 2.92, 2.92, 2.92, 2.96, 2.97, 3.04, 3.04, 3.16, 3.2, 3.35, 3.44, 3.44, 3.47, 3.62, 3.62]}, "next_atom_beyond_those_A": 4.19, "Voronoi_volume_A3": 20.2, "from_the_nearest_Ru_site_A": 0.75, "Bader_charge_e": 1.3}, "emptiest_Ru_site_before_it_was_emptied": {"height_A": 0.61, "neighbours_A": {"Ru": [2.38, 2.41, 2.55, 2.62, 2.62, 2.65, 2.65, 2.69, 2.91, 3.07, 3.07]}, "next_atom_beyond_those_A": 3.51, "Voronoi_volume_A3": 14.0}, "nearest_atom_to_that_site_now_A": 1.71, "Ca_to_that_A": 1.71, "over_the_lowest_form_eV": {"r²SCAN": 0.0}}, {"form": "B", "Ca": {"height_A": 0.73, "neighbours_A": {"Ru": [2.53, 2.73, 2.73, 2.8, 2.92, 2.94, 2.94, 2.95, 2.95, 3.1, 3.11, 3.15, 3.26]}, "next_atom_beyond_those_A": 3.92, "Voronoi_volume_A3": 16.9, "from_the_nearest_Ru_site_A": 0.34, "Bader_charge_e": 1.18}, "emptiest_Ru_site_before_it_was_emptied": {"height_A": 0.61, "neighbours_A": {"Ru": [2.38, 2.41, 2.55, 2.62, 2.62, 2.65, 2.65, 2.69, 2.91, 3.07, 3.07]}, "next_atom_beyond_those_A": 3.51, "Voronoi_volume_A3": 14.0}, "nearest_atom_to_that_site_now_A": 2.13, "Ca_to_that_A": 4.83, "over_the_lowest_form_eV": {"r²SCAN": 1.86}}, {"form": "C", "Ca": {"height_A": 0.77, "neighbours_A": {"Ru": [2.65, 2.67, 2.76, 2.81, 2.95]}, "next_atom_beyond_those_A": 3.26, "Voronoi_volume_A3": 21.0, "from_the_nearest_Ru_site_A": 1.04, "Bader_charge_e": 1.26}, "emptiest_Ru_site_before_it_was_emptied": {"height_A": 0.81, "neighbours_A": {"Ru": [2.59, 2.59, 2.64, 2.64, 2.65, 2.71, 2.71, 2.72, 2.83, 2.88, 2.9, 2.91]}, "next_atom_beyond_those_A": 3.82, "Voronoi_volume_A3": 14.3}, "nearest_atom_to_that_site_now_A": 1.63, "Ca_to_that_A": 1.63, "over_the_lowest_form_eV": {"r²SCAN": 2.08}}, {"form": "D", "Ca": {"height_A": 0.75, "neighbours_A": {"Ru": [2.66, 2.72, 2.83, 2.83, 2.86, 2.97, 2.98, 3.03, 3.03, 3.04, 3.17, 3.32]}, "next_atom_beyond_those_A": 3.61, "Voronoi_volume_A3": 18.1, "from_the_nearest_Ru_site_A": 0.54, "Bader_charge_e": 1.22}, "emptiest_Ru_site_before_it_was_emptied": {"height_A": 1.06, "neighbours_A": {"Ru": [2.41, 2.59, 2.59, 2.7, 2.73, 2.73, 2.74, 2.84, 2.9, 3.07, 3.07]}, "next_atom_beyond_those_A": 3.4, "Voronoi_volume_A3": 15.2}, "nearest_atom_to_that_site_now_A": 1.3, "Ca_to_that_A": 2.1, "host_atoms_well_off_their_sites": 1, "over_the_lowest_form_eV": {"r²SCAN": 2.2}}, {"form": "E", "Ca": {"height_A": 1.53, "neighbours_A": {"Ru": [2.41, 2.54, 2.69, 2.73, 2.93, 3.04]}, "next_atom_beyond_those_A": 3.12, "Voronoi_volume_A3": 17.8, "from_the_nearest_Ru_site_A": 0.71, "Bader_charge_e": 1.17}, "emptiest_Ru_site_before_it_was_emptied": {"height_A": 0.61, "neighbours_A": {"Ru": [2.38, 2.41, 2.55, 2.62, 2.62, 2.65, 2.65, 2.69, 2.91, 3.07, 3.07]}, "next_atom_beyond_those_A": 3.51, "Voronoi_volume_A3": 14.0}, "nearest_atom_to_that_site_now_A": 1.92, "Ca_to_that_A": 1.92, "over_the_lowest_form_eV": {"r²SCAN": 2.31}}, {"form": "F", "Ca": {"height_A": 0.65, "neighbours_A": {"Ru": [2.43, 2.43, 2.51, 2.73, 2.73, 2.77, 2.77, 2.93, 3.01]}, "next_atom_beyond_those_A": 3.05, "Voronoi_volume_A3": 15.0, "from_the_nearest_Ru_site_A": 0.19, "Bader_charge_e": 1.06}, "emptiest_Ru_site_before_it_was_emptied": {"height_A": 0.61, "neighbours_A": {"Ru": [2.38, 2.41, 2.55, 2.62, 2.62, 2.65, 2.65, 2.69, 2.91, 3.07, 3.07]}, "next_atom_beyond_those_A": 3.51, "Voronoi_volume_A3": 14.0}, "nearest_atom_to_that_site_now_A": 2.15, "Ca_to_that_A": 4.27, "over_the_lowest_form_eV": {"r²SCAN": 2.92}}, {"form": "G", "Ca": {"height_A": 0.82, "neighbours_A": {"Ru": [2.67, 2.78, 2.82, 2.88, 2.9, 2.9, 2.9, 2.93, 3.0, 3.02, 3.04, 3.26]}, "next_atom_beyond_those_A": 3.45, "Voronoi_volume_A3": 17.5, "from_the_nearest_Ru_site_A": 0.43, "Bader_charge_e": 1.23}, "emptiest_Ru_site_before_it_was_emptied": {"height_A": 1.97, "neighbours_A": {"Ru": [2.56, 2.6, 2.62, 2.62, 2.63, 2.63, 2.63, 2.65, 2.65, 2.65, 2.9]}, "next_atom_beyond_those_A": 3.69, "Voronoi_volume_A3": 13.7}, "nearest_atom_to_that_site_now_A": 1.78, "Ca_to_that_A": 4.27, "host_atoms_well_off_their_sites": 3, "over_the_lowest_form_eV": {"r²SCAN": 3.07}}, {"form": "H", "Ca": {"height_A": 1.7, "neighbours_A": {"Ru": [2.57, 2.79, 2.81, 2.82, 2.88, 3.07, 3.21, 3.22, 3.3]}, "next_atom_beyond_those_A": 3.41, "Voronoi_volume_A3": 20.4, "from_the_nearest_Ru_site_A": 1.14, "Bader_charge_e": 1.27}, "emptiest_Ru_site_before_it_was_emptied": {"height_A": 1.97, "neighbours_A": {"Ru": [2.56, 2.6, 2.62, 2.62, 2.63, 2.63, 2.63, 2.65, 2.65, 2.65, 2.9]}, "next_atom_beyond_those_A": 3.69, "Voronoi_volume_A3": 13.7}, "nearest_atom_to_that_site_now_A": 1.65, "Ca_to_that_A": 1.65, "host_atoms_well_off_their_sites": 2, "over_the_lowest_form_eV": {"r²SCAN": 3.18}}, {"form": "I", "Ca": {"height_A": 0.59, "neighbours_A": {"Ru": [2.4, 2.54, 2.57, 2.73, 2.73, 2.73, 2.74, 2.83]}, "next_atom_beyond_those_A": 3.17, "Voronoi_volume_A3": 16.1, "from_the_nearest_Ru_site_A": 0.02, "Bader_charge_e": 1.08}, "emptiest_Ru_site_before_it_was_emptied": {"height_A": 1.06, "neighbours_A": {"Ru": [2.41, 2.59, 2.59, 2.7, 2.73, 2.73, 2.74, 2.84, 2.9, 3.07, 3.07]}, "next_atom_beyond_those_A": 3.4, "Voronoi_volume_A3": 15.2}, "nearest_atom_to_that_site_now_A": 1.43, "Ca_to_that_A": 4.82, "host_atoms_well_off_their_sites": 2, "over_the_lowest_form_eV": {"r²SCAN": 4.38}}], "main_hops": [{"hop": 1, "between_forms": ["C", "B"], "atoms_that_move_A": [["Ru", 2.53], ["Ru", 2.21], ["Ca", 1.04]], "Ca_at_the_top": {"height_A": 0.72, "neighbours_A": {"Ru": [2.56, 2.67, 2.85, 2.87, 2.9, 2.93, 2.95, 3.11, 3.14, 3.16, 3.17, 3.2]}, "next_atom_beyond_those_A": 3.42, "Voronoi_volume_A3": 18.0, "Bader_charge_e": 1.21}, "top_over_its_two_ends_eV": {"r²SCAN": [0.98, 1.19]}, "top_over_the_lowest_form_eV": {"r²SCAN": 3.06}}, {"hop": 2, "between_forms": ["G", "D"], "atoms_that_move_A": [["Ru", 1.79], ["Ru", 1.25], ["Ru", 0.95], ["Ru", 0.9]], "Ru_at_the_top": {"height_A": 0.94, "neighbours_A": {"Ru": [2.39, 2.41, 2.48, 2.59, 2.64, 2.66, 2.76, 2.87]}, "next_atom_beyond_those_A": 3.1, "Voronoi_volume_A3": 15.0, "Bader_charge_e": -0.03}, "top_over_its_two_ends_eV": {"r²SCAN": [0.21, 1.07]}, "top_over_the_lowest_form_eV": {"r²SCAN": 3.28}}, {"hop": 3, "between_forms": ["H", "E"], "atoms_that_move_A": [["Ru", 2.75], ["Ru", 2.43], ["Ca", 1.4], ["Ru", 1.05]], "Ca_at_the_top": {"height_A": 1.64, "neighbours_A": {"Ru": [2.55, 2.6, 2.81, 3.04, 3.05, 3.05, 3.12]}, "next_atom_beyond_those_A": 3.25, "Voronoi_volume_A3": 20.5, "Bader_charge_e": 1.26}, "top_over_its_two_ends_eV": {"r²SCAN": [1.24, 2.12]}, "top_over_the_lowest_form_eV": {"r²SCAN": 4.43}}, {"hop": 4, "between_forms": ["I", "F"], "atoms_that_move_A": [["Ru", 1.48], ["Ru", 1.25]], "Ru_at_the_top": {"height_A": 0.34, "neighbours_A": {"Ru": [2.43, 2.48, 2.49, 2.68, 2.71, 2.72, 2.82, 2.9]}, "next_atom_beyond_those_A": 3.14, "Voronoi_volume_A3": 15.7, "Bader_charge_e": -0.06}, "top_over_its_two_ends_eV": {"r²SCAN": [0.18, 1.63]}, "top_over_the_lowest_form_eV": {"r²SCAN": 4.56}}], "lowest_route_along_[0001]": {"hops_in_a_repeat": 10, "repeat_A": {"[0001]": 4.26, "[4-510]": 0.0}, "highest_hop": 2, "migration_barrier_eV": {"r²SCAN": 3.28, "PBEsol": 3.43, "RPBE": 3.17}}, "lowest_route_along_[4-510]": {"hops_in_a_repeat": 22, "repeat_A": {"[0001]": 0.0, "[4-510]": 7.15}, "highest_hop": 4, "migration_barrier_eV": {"r²SCAN": 4.56, "PBEsol": 4.56, "RPBE": 4.39}}}, {"defect": "Ca as an interstitial, or on a site beside an interstitial Ru atom", "searched": {"PET-MAD": {"starts": 207, "forms": 123, "paths": 1410}, "r²SCAN": {"forms": 31, "paths": 22, "further_tops_looked_at": 39}}, "forms": [{"form": "A", "Ca": {"height_A": 0.59, "neighbours_A": {"Ru": [2.84, 2.86, 2.88, 2.97, 2.98, 2.98, 2.98, 3.04, 3.04, 3.05, 3.06, 3.14, 3.14, 3.44, 3.45, 3.46, 3.46, 3.53, 3.56]}, "next_atom_beyond_those_A": 4.49, "Voronoi_volume_A3": 18.6, "from_the_nearest_Ru_site_A": 0.44, "Bader_charge_e": 1.28}, "Ru_atom_farthest_off_a_site": {"height_A": 0.59, "neighbours_A": {"Ru": [2.25, 2.39, 2.39, 2.51, 2.52]}, "next_atom_beyond_those_A": 2.85, "Voronoi_volume_A3": 14.3, "from_the_nearest_Ru_site_A": 1.22}, "Ca_to_that_A": 3.14, "host_atoms_well_off_their_sites": 2, "over_the_lowest_form_eV": {"r²SCAN": 0.0}}, {"form": "B", "Ca": {"height_A": 0.59, "neighbours_A": {"Ru": [2.83, 2.85, 2.87, 3.01, 3.01, 3.02, 3.02, 3.04, 3.04, 3.07, 3.07, 3.41, 3.41, 3.43, 3.43, 3.45, 3.49]}, "next_atom_beyond_those_A": 4.37, "Voronoi_volume_A3": 19.2, "from_the_nearest_Ru_site_A": 0.43, "Bader_charge_e": 1.29}, "Ru_atom_farthest_off_a_site": {"height_A": 0.49, "neighbours_A": {"Ru": [2.14, 2.5, 2.54, 2.54, 2.59, 2.6, 2.61, 2.61, 2.7]}, "next_atom_beyond_those_A": 3.46, "Voronoi_volume_A3": 13.4, "from_the_nearest_Ru_site_A": 1.49}, "Ca_to_that_A": 4.41, "host_atoms_well_off_their_sites": 1, "over_the_lowest_form_eV": {"r²SCAN": 0.01}}, {"form": "C", "Ca": {"height_A": 1.86, "neighbours_A": {"Ru": [2.6, 2.64, 2.73, 2.73, 2.91, 2.96, 2.98, 3.07, 3.15, 3.22, 3.27]}, "next_atom_beyond_those_A": 3.34, "Voronoi_volume_A3": 17.9, "from_the_nearest_Ru_site_A": 0.57, "Bader_charge_e": 1.21}, "Ru_atom_farthest_off_a_site": {"height_A": 0.46, "neighbours_A": {"Ru": [2.18, 2.51, 2.53, 2.58, 2.58, 2.61, 2.61, 2.69, 2.71]}, "next_atom_beyond_those_A": 3.38, "Voronoi_volume_A3": 13.6, "from_the_nearest_Ru_site_A": 1.45}, "Ca_to_that_A": 3.38, "host_atoms_well_off_their_sites": 2, "over_the_lowest_form_eV": {"r²SCAN": 1.88}}, {"form": "D", "Ca": {"height_A": 1.46, "neighbours_A": {"Ru": [2.19, 2.54, 2.63, 2.63, 2.63, 2.88, 2.88, 2.92]}, "next_atom_beyond_those_A": 3.04, "Voronoi_volume_A3": 15.5, "from_the_nearest_Ru_site_A": 0.54, "Bader_charge_e": 1.04}, "Ru_atom_farthest_off_a_site": {"height_A": 0.64, "neighbours_A": {"Ca": [2.19], "Ru": [2.37, 2.45, 2.57, 2.58, 2.58, 2.58, 2.58, 2.67]}, "next_atom_beyond_those_A": 3.42, "Voronoi_volume_A3": 12.5, "from_the_nearest_Ru_site_A": 1.67}, "Ca_to_that_A": 2.19, "host_atoms_well_off_their_sites": 1, "over_the_lowest_form_eV": {"r²SCAN": 3.36}}, {"form": "E", "Ca": {"height_A": 0.57, "neighbours_A": {"Ru": [2.45, 2.62, 2.67, 2.67, 2.69, 2.69, 2.72, 2.73, 2.74, 2.83]}, "next_atom_beyond_those_A": 3.34, "Voronoi_volume_A3": 14.5, "from_the_nearest_Ru_site_A": 0.26, "Bader_charge_e": 1.07}, "Ru_atom_farthest_off_a_site": {"height_A": 0.62, "neighbours_A": {"Ru": [2.35, 2.36, 2.39, 2.46, 2.75], "Ca": [2.67]}, "next_atom_beyond_those_A": 3.13, "Voronoi_volume_A3": 15.2, "from_the_nearest_Ru_site_A": 1.3}, "Ca_to_that_A": 2.67, "host_atoms_well_off_their_sites": 2, "over_the_lowest_form_eV": {"r²SCAN": 4.14}}, {"form": "F", "Ca": {"height_A": 0.37, "neighbours_A": {"Ru": [2.65, 2.69, 2.74, 2.74, 2.78, 2.85, 2.87, 2.88, 2.98, 3.09, 3.12, 3.19]}, "next_atom_beyond_those_A": 3.57, "Voronoi_volume_A3": 17.0, "from_the_nearest_Ru_site_A": 0.35, "Bader_charge_e": 1.19}, "Ru_atom_farthest_off_a_site": {"height_A": 0.64, "neighbours_A": {"Ru": [2.27, 2.43, 2.51, 2.64, 2.66, 2.82, 2.89, 2.97]}, "next_atom_beyond_those_A": 3.28, "Voronoi_volume_A3": 16.0, "from_the_nearest_Ru_site_A": 1.62}, "Ca_to_that_A": 4.01, "host_atoms_well_off_their_sites": 3, "over_the_lowest_form_eV": {"r²SCAN": 4.98}}], "main_hops": [{"hop": 1, "between_forms": ["D", "C"], "atoms_that_move_A": [["Ru", 2.59], ["Ca", 2.01], ["Ru", 1.51]], "Ca_at_the_top": {"height_A": 1.56, "neighbours_A": {"Ru": [2.29, 2.52, 2.55, 2.58, 2.72, 2.88, 2.98]}, "next_atom_beyond_those_A": 3.13, "Voronoi_volume_A3": 15.8, "Bader_charge_e": 1.05}, "top_over_its_two_ends_eV": {"r²SCAN": [0.61, 2.08]}, "top_over_the_lowest_form_eV": {"r²SCAN": 3.97}}, {"hop": 2, "between_forms": ["E", "F"], "atoms_that_move_A": [["Ru", 2.37], ["Ca", 2.33], ["Ru", 0.87], ["Ru", 0.83]], "Ca_at_the_top": {"height_A": 0.01, "neighbours_A": {"Ru": [2.52, 2.55, 2.55, 2.55, 2.61]}, "next_atom_beyond_those_A": 2.96, "Voronoi_volume_A3": 16.0, "Bader_charge_e": 1.12}, "top_over_its_two_ends_eV": {"r²SCAN": [1.28, 0.44]}, "top_over_the_lowest_form_eV": {"r²SCAN": 5.42}}], "lowest_route_along_[0001]": {"hops_in_a_repeat": 3, "repeat_A": {"[0001]": 4.26, "[4-510]": 0.0}, "highest_hop": 1, "migration_barrier_eV": {"r²SCAN": 3.97, "PBEsol": 3.89, "RPBE": 3.82}}, "lowest_route_along_[4-510]": {"hops_in_a_repeat": 10, "repeat_A": {"[0001]": 4.26, "[4-510]": 7.15}, "highest_hop": 2, "migration_barrier_eV": {"r²SCAN": 5.42, "PBEsol": 5.58, "RPBE": 5.18}}}], "result": {"in the perfect crystal": {"carried_in_r²SCAN_by": "Ca in place of Ru, with one Ru vacancy", "activation_energy_eV": {"r²SCAN": 4.33, "PBEsol": 4.62, "RPBE": 4.02}}, "along [0001]": {"carried_in_r²SCAN_by": "Ca in place of Ru, with one Ru vacancy", "activation_energy_eV": {"r²SCAN": 4.1, "PBEsol": 4.32, "RPBE": 3.91}}, "along [4-510]": {"carried_in_r²SCAN_by": "Ca in place of Ru, with one Ru vacancy", "activation_energy_eV": {"r²SCAN": 5.38, "PBEsol": 5.45, "RPBE": 5.13}}, "segregation_energy_eV_negative_if_bound": {"r²SCAN": -3.21, "PBEsol": -3.2, "RPBE": -3.06}, "easiest_top_over_the_lowest_state_in_the_perfect_crystal_eV": {"r²SCAN": 0.89, "PBEsol": 1.12, "RPBE": 0.85}, "easiest_direction_less_the_perfect_crystal_eV": {"r²SCAN": -0.23, "PBEsol": -0.31, "RPBE": -0.11}, "agreement": "The methods agree on the sign. In r²SCAN, PBEsol and RPBE the activation energy is lower along the boundary. They span 0.20 eV, or 65% of the largest.", "with_the_segregation_energy_counted": {"about": "That difference plus the segregation energy is the change in the activation energy of the flux of Ca, while it's dilute and in equilibrium with the perfect crystal. A strongly bound one soon fills its sites, and then gains less.", "easiest_direction_less_the_perfect_crystal_eV": {"r²SCAN": -3.44, "PBEsol": -3.5, "RPBE": -3.17}, "agreement": "The methods agree on the sign. In r²SCAN, PBEsol and RPBE that flux has a lower activation energy along the boundary. They span 0.33 eV, or 9% of the largest."}, "log10_rates": {"about": "The common logarithm of (kT/h) exp(−E/kT), per second, with that activation energy as E. The prefactor is assumed, and entropies and correlation are left out, so it may be off by a few powers of ten.", "at_100_C": {"easiest direction": {"r²SCAN": -42.5, "PBEsol": -45.5, "RPBE": -39.9, "spread": 5.6}, "perfect crystal": {"r²SCAN": -45.6, "PBEsol": -49.5, "RPBE": -41.4, "spread": 8.1}}, "at_400_C": {"easiest direction": {"r²SCAN": -17.5, "PBEsol": -19.2, "RPBE": -16.1, "spread": 3.1}, "perfect crystal": {"r²SCAN": -19.3, "PBEsol": -21.4, "RPBE": -17.0, "spread": 4.4}}}}, "structures": {"of": "Ca in place of Ru, with one Ru vacancy, at the boundary, relaxed in r²SCAN", "cell_A": [[4.2623, 7.1544, 0.0], [-4.2623, 7.1544, 0.0], [0.0, 0.0, 24.4834]], "boundary_at_z_A": 12.24, "symbols": "Ru Ru Ru Ru Ru Ru Ru Ru Ru Ru Ru Ru Ru Ru Ru Ru Ru Ru Ru Ru Ru Ru Ru Ru Ru Ru Ru Ru Ru Ru Ru Ru Ru Ru Ru Ru Ru Ru Ru Ru Ru Ru Ru Ru Ru Ru Ru Ru Ru Ru Ru Ru Ru Ru Ru Ru Ru Ru Ru Ru Ru Ru Ru Ru Ru Ru Ru Ru Ru Ru Ru Ru Ru Ru Ru Ru Ru Ru Ru Ru Ru Ru Ru Ru Ru Ru Ru Ru Ru Ru Ru Ru Ru Ru Ru Ru Ru Ru Ru Ru Ru Ru Ru Ru Ru Ru Ca", "lowest_form_A": [[1.07, 2.71, 0.56], [3.2, 4.31, 0.59], [1.07, 0.13, 0.99], [3.2, 1.68, 1.77], [1.07, 2.33, 22.51], [3.2, 6.45, 23.43], [1.07, 4.99, 23.68], [3.2, 1.66, 23.88], [1.07, 9.87, 0.56], [3.2, 11.46, 0.59], [1.07, 7.28, 0.99], [3.2, 8.84, 1.77], [1.07, 9.48, 22.51], [3.2, 13.6, 23.43], [1.07, 12.14, 23.68], [3.2, 8.81, 23.88], [1.07, 4.81, 2.08], [3.2, 6.29, 2.34], [1.07, 2.22, 3.13], [3.2, 3.77, 3.31], [1.07, 6.83, 3.84], [3.2, 1.19, 4.29], [1.07, 4.27, 4.78], [3.2, 5.82, 5.05], [1.07, 1.7, 5.74], [3.2, 3.23, 5.99], [1.07, 6.32, 6.55], [3.19, 0.69, 6.93], [1.07, 3.76, 7.46], [3.2, 5.28, 7.67], [1.07, 1.24, 8.42], [3.21, 2.73, 8.7], [1.07, 5.77, 9.11], [3.14, 0.18, 9.55], [1.07, 3.24, 10.17], [3.2, 4.8, 10.31], [1.07, 0.75, 11.25], [3.18, 2.2, 11.43], [3.18, 4.52, 12.75], [1.07, 2.91, 12.84], [3.36, 7.06, 13.35], [1.07, 5.49, 13.9], [3.21, 2.39, 14.29], [1.07, 0.93, 14.63], [3.2, 4.95, 15.35], [1.07, 3.43, 15.53], [3.2, 0.35, 16.08], [1.07, 5.98, 16.45], [3.2, 2.89, 17.02], [1.07, 1.36, 17.28], [3.19, 5.46, 17.96], [1.07, 3.92, 18.23], [3.2, 0.84, 18.76], [1.07, 6.46, 19.15], [3.2, 3.39, 19.68], [1.07, 1.86, 19.91], [3.2, 5.93, 20.64], [1.07, 4.4, 20.91], [3.2, 1.34, 21.34], [1.07, 6.97, 21.79], [3.2, 3.91, 22.4], [1.07, 11.96, 2.07], [3.2, 13.45, 2.34], [1.07, 9.38, 3.13], [3.2, 10.93, 3.31], [1.07, 13.98, 3.84], [3.2, 8.35, 4.29], [1.07, 11.43, 4.78], [3.2, 12.97, 5.05], [1.07, 8.84, 5.75], [3.2, 10.39, 5.99], [1.07, 13.48, 6.53], [3.2, 7.84, 6.93], [1.07, 10.91, 7.45], [3.19, 12.44, 7.67], [1.07, 8.36, 8.4], [3.19, 9.89, 8.7], [1.07, 12.92, 9.11], [3.26, 7.33, 9.55], [1.07, 10.39, 10.16], [3.2, 11.96, 10.31], [1.07, 10.12, 12.85], [3.22, 9.35, 11.43], [1.06, 12.7, 11.63], [3.22, 11.68, 12.75], [3.03, 14.21, 13.34], [1.07, 12.58, 14.02], [3.18, 9.55, 14.29], [1.07, 8.03, 14.59], [3.2, 12.11, 15.36], [1.06, 10.55, 15.56], [3.2, 7.51, 16.08], [1.07, 13.14, 16.51], [3.2, 10.04, 17.02], [1.07, 8.49, 17.28], [3.2, 12.62, 17.96], [1.07, 11.08, 18.23], [3.2, 7.99, 18.76], [1.07, 13.62, 19.16], [3.2, 10.54, 19.68], [1.07, 9.01, 19.91], [3.2, 13.08, 20.64], [1.07, 11.55, 20.92], [3.2, 8.49, 21.34], [1.07, 14.12, 21.79], [3.2, 11.06, 22.4], [1.07, 7.2, 11.54]], "top_of_the_easiest_route_A": [[1.07, 2.71, 0.56], [3.2, 4.31, 0.59], [1.07, 0.13, 0.99], [3.2, 1.68, 1.77], [1.07, 2.33, 22.51], [3.2, 6.45, 23.43], [1.07, 4.99, 23.68], [3.2, 1.66, 23.88], [1.07, 9.87, 0.56], [3.2, 11.46, 0.59], [1.07, 7.28, 0.99], [3.2, 8.84, 1.77], [1.07, 9.48, 22.51], [3.2, 13.6, 23.43], [1.07, 12.14, 23.68], [3.2, 8.81, 23.88], [1.06, 4.8, 2.08], [3.2, 6.29, 2.36], [1.06, 2.21, 3.14], [3.19, 3.76, 3.31], [1.06, 6.82, 3.85], [3.19, 1.17, 4.29], [1.06, 4.26, 4.79], [3.19, 5.8, 5.05], [1.06, 1.69, 5.75], [3.19, 3.22, 6.02], [1.06, 6.32, 6.53], [3.18, 0.68, 6.94], [1.05, 3.75, 7.48], [3.19, 5.26, 7.65], [1.06, 1.2, 8.45], [3.19, 2.72, 8.67], [1.14, 5.79, 9.1], [3.18, -0.02, 9.55], [1.0, 3.21, 10.15], [3.18, 4.83, 10.37], [0.85, 0.57, 11.23], [0.22, 5.45, 11.3], [3.22, 4.56, 12.61], [1.03, 2.91, 12.87], [3.22, 7.09, 13.32], [1.14, 5.52, 13.79], [3.21, 2.41, 14.38], [1.1, 0.89, 14.58], [3.21, 4.96, 15.3], [1.08, 3.45, 15.52], [3.21, 0.34, 16.08], [1.08, 5.98, 16.45], [3.21, 2.91, 17.0], [1.08, 1.36, 17.26], [3.21, 5.46, 17.94], [1.07, 3.93, 18.21], [3.2, 0.84, 18.76], [1.08, 6.47, 19.14], [3.2, 3.4, 19.67], [1.07, 1.87, 19.9], [3.2, 5.93, 20.62], [1.07, 4.4, 20.91], [3.2, 1.34, 21.34], [1.07, 6.97, 21.78], [3.2, 3.91, 22.4], [1.06, 11.96, 2.08], [3.19, 13.45, 2.36], [1.06, 9.37, 3.14], [3.19, 10.92, 3.31], [1.06, 13.98, 3.85], [3.19, 8.33, 4.29], [1.06, 11.42, 4.79], [3.19, 12.95, 5.08], [1.06, 8.85, 5.76], [3.19, 10.38, 6.01], [1.05, 13.47, 6.54], [3.19, 7.86, 6.96], [1.07, 10.9, 7.48], [3.18, 12.43, 7.71], [1.05, 8.36, 8.43], [3.19, 9.88, 8.68], [0.96, 12.95, 9.11], [3.17, 7.32, 9.58], [1.15, 10.37, 10.16], [1.34, 7.65, 11.47], [3.21, 9.36, 11.51], [1.89, 12.62, 11.32], [3.2, 11.49, 12.98], [1.12, 10.07, 12.88], [3.21, 14.08, 13.41], [1.02, 12.67, 13.82], [3.22, 9.46, 14.38], [1.07, 8.04, 14.57], [3.21, 12.16, 15.35], [1.07, 10.6, 15.53], [3.21, 7.5, 16.07], [1.07, 13.13, 16.45], [3.21, 10.06, 17.01], [1.08, 8.52, 17.26], [3.21, 12.62, 17.96], [1.08, 11.08, 18.22], [3.2, 7.99, 18.75], [1.07, 13.63, 19.14], [3.2, 10.55, 19.68], [1.08, 9.02, 19.9], [3.2, 13.09, 20.62], [1.07, 11.56, 20.91], [3.2, 8.49, 21.34], [1.07, 14.12, 21.78], [3.2, 11.07, 22.4], [3.23, 1.88, 11.46]]}, "notes_on_the_results": {"doubts": ["For Ca in place of Ru, with one Ru vacancy, at the boundary: in this narrow cell it can travel through its periodic image, by a closed row of displaced atoms or by leaving a part of itself behind, which is no lone defect's route. Such forms, and the hops whose proposed paths do so, were set aside. ", "For Ca as an interstitial, or on a site beside an interstitial Ru atom, at the boundary: in this narrow cell it can travel through its periodic image, by a closed row of displaced atoms or by leaving a part of itself behind, which is no lone defect's route. Such forms, and the hops whose proposed paths do so, were set aside. ", "For Ca as an interstitial, or on a site beside an interstitial Ru atom, at the boundary: its highest hop along [4-510] moves 4 atoms at once, by 6.4 Å in all, in a cell only 8.3 Å wide, so its barrier may depend on that width."]}, "run_times": ["search for forms and paths on the learned potential PET-MAD, 47 runs (95 to 109 atoms): 2 to 3,907 s each on 8 vCPUs (AMD EPYC, AMD EPYC 9755, Intel Xeon).", "search for forms and paths on the learned potential PET-MAD, 5 runs (107 to 109 atoms): 44 to 4,336 s each on 16 vCPUs (AMD EPYC, AMD EPYC 9755, Intel Xeon).", "force constants on the learned potential PET-MAD, from which DFT's optimiser starts, 34 runs (107 to 109 atoms): 25 to 260 s each on 8 vCPUs (AMD EPYC, AMD EPYC 9755, Intel Xeon).", "r²SCAN relaxations of forms, paths and saddles in the DFT code, 48 runs (107 to 109 atoms): 12 to 228 s each on one H100.", "r²SCAN single point, with a search for lower electronic states, in the DFT code, 22 runs (107 to 109 atoms): 38 to 58 s each on one H100.", "PBEsol stresses of the perfect crystal, for its lattice, in the DFT code (2 atoms): 13 s on 16 vCPUs (AMD EPYC).", "PBEsol single point, with a search for lower electronic states, in the DFT code, 14 runs (95 to 109 atoms): 238 to 798 s each on 8 vCPUs (AMD EPYC, AMD EPYC 9755, Intel Xeon).", "RPBE stresses of the perfect crystal, for its lattice, in the DFT code (2 atoms): 13 s on 16 vCPUs (AMD EPYC).", "RPBE single point, with a search for lower electronic states, in the DFT code, 14 runs (95 to 109 atoms): 251 to 829 s each on 8 vCPUs (AMD EPYC, AMD EPYC 9755, Intel Xeon).", "r²SCAN single point, with a search for lower electronic states, in the DFT code (108 atoms): 37 s on one H200.", "r²SCAN relaxations of forms, paths and saddles in the DFT code, 8 runs (95 to 96 atoms): 263 to 852 s each on 8 vCPUs (AMD EPYC 9755).", "r²SCAN single point, with a search for lower electronic states, in the DFT code, 8 runs (95 to 96 atoms): 676 to 1,363 s each on 8 vCPUs (AMD EPYC, AMD EPYC 9755)."]}